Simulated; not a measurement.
{"formula": "Y6SiSe5", "space_group": "C2/m", "property": "band gap", "method": {"name": "HSE06, without phonons or spin–orbit coupling", "program": "dft", "known_error": "In our tests HSE06 closed several narrow gaps, of up to 0.3 eV, and an optical one of 0.75 eV. A zero can also be false where the real crystal has a lower symmetry."}, "notes": ["The calculation keeps the crystal's symmetry, so it could miss a gap that needs orbitals or charges to order, or atoms to pair."], "values": {"band_gap_eV": 0.0}, "structure": {"cell": {"a": 7.096, "b": 12.279, "c": 7.084, "beta": 109.44}, "sites": [["Y", "4i", 0.2382, 0, 0.7591], ["Y", "8j", 0.2393, 0.1596, 0.2406], ["Si", "2a", 0, 0, 0], ["Se", "2d", 0, 0.5, 0.5], ["Se", "4g", 0, 0.3339, 0], ["Se", "4h", 0, 0.1705, 0.5]], "relaxed_in": "r²SCAN", "starting_structure": "a calculated one from the Alexandria database"}, "ground_state": {"method": "r²SCAN", "program": "dft", "energy_above_hull_meV_per_atom": 0, "band_gap_eV": 0.0, "magnetic_order": "none"}, "run_times": {"this_property": ["HSE06 single point with band energies (12 atoms, 4×4×4 k-mesh, bands at 8 k-points): 49 s on 16 vCPUs (AMD EPYC)."]}}